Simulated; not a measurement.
{"formula": "CuZn", "space_group": "Pm-3m", "property": "relaxed structure and ground state", "method": {"name": "r²SCAN+D3", "program": "dft", "in_general": "The crystal is relaxed with density functional theory in a plane-wave PAW code, using r²SCAN+D3, with spin. That is r²SCAN, a meta-GGA functional, with the D3(BJ) correction for dispersion forces. DFT starts from a learned potential's guess (PET-MAD or PET-OMat) where that lies near the starting structure, and from the starting structure too where the guess goes far. A few collinear magnetic orders are tried wherever a moment survives, and the relaxation keeps the starting symmetry unless such an order lowers it. All this is at 0 K, for perfectly ordered crystals, without zero-point energy, spin–orbit coupling or a Hubbard U. D3 adds an attraction between pairs of atoms, whose strength goes by their elements and their numbers of neighbours. It is used with Becke–Johnson damping and without its three-body term. D4 has one, but its pair terms differ too, since they depend on charges and have other fitted numbers. In the binding between layers, chains or molecules, that difference outweighed the triples in about half of 38 crystals that we compared. For some elements the pairs' strength can change abruptly with the number of neighbours, which put steps of up to 75 meV per atom in the energies of their measured crystals as we scaled the cells. Such steps turned up with Cr, Mn, Fe, Co, Ni, Ge, Mo, Tc, Ru, Pd, In, Sn, W, Re, Tl and Pb, though seldom with some of them."}, "values": {"volume_Å3_per_atom": 12.14, "density_g_per_cm3": 8.81, "formation_energy_eV_per_atom": -0.111, "band_gap_eV": 0.0, "magnetic_order": "none"}, "structure": {"cell": {"a": 2.896}, "sites": [["Cu", "1a", 0, 0, 0], ["Zn", "1b", 0.5, 0.5, 0.5]], "relaxed_in": "r²SCAN+D3", "starting_structure": "a measured one from the Crystallography Open Database", "before_relaxation": {"space_group": "Pm-3m", "cell": {"a": 2.945}, "sites": [["Cu", "1a", 0, 0, 0], ["Zn", "1b", 0.5, 0.5, 0.5]]}}, "measured": ["Measured at an unlisted temperature: a = 2.945 Å (Wyckoff, Crystal Structures, volume 1, 1963; COD 9008814). The relaxed volume is 4.9% smaller."], "notes_on_the_results": {"notes": ["Relaxed CuZn: space group Pm-3m, 2 atoms in the primitive cell, 12.14 Å³ per atom, 8.81 g/cm³", "Neighbours: Cu has 8 Zn at 2.51 Å and 6 Cu at 2.90 Å. Zn has 8 Cu at 2.51 Å and 6 Zn at 2.90 Å.", "Formation energy: −0.111 eV per atom, from fcc Cu (space group Fm-3m) and hcp Zn (space group P6_3/mmc).", "Magnetism: no moments. No lower state came from starting with parallel spins.", "Band gap (r²SCAN+D3): none, so it is a metal. The density of states at the Fermi level, averaged over about 0.1 eV, is 0.23 per eV per atom."]}, "run_times": {"this_calculation": ["r²SCAN+D3 single point, 4 runs (2 atoms): from 2 s (500 k-points, spin-polarised) to 6 s (2,000 k-points, spin-polarised, light settings) on 4 vCPUs, summing to 14 s.", "r²SCAN+D3 relaxation, 2 runs (2 atoms): 13 s (8,788 k-points, 2 steps) and 20 s (3,456 k-points, 5 steps) on 4 vCPUs (Intel Xeon).", "r²SCAN+D3 single point with band energies (2 atoms, 2,048 k-points, bands at 288 k-points): 3 s on 4 vCPUs (AMD EPYC).", "s-dftd3, D3 dispersion energies at several volumes (2 atoms): 1 s on 4 vCPUs (Intel Xeon).", "Together these used 3.4 vCPU-minutes."]}}